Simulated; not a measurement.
{"formula": "Pb6B10O21", "space_group": "P-1", "property": "Bader charges", "method": {"name": "r²SCAN, with Bader's analysis of the density", "program": "our DFT code", "known_error": "In our tests on over 100 crystals, our DFT code's and VASP's mean charges of an element differed by 0.01 e in the median, and by about 0.3 e at most, in perchlorates, where our DFT code's match a calculation with all the electrons."}, "notes": ["Sites are numbered by element in the order of the structure's list, and are given only where an element's atoms differ by 0.05 e or more.", "A Bader charge is not an oxidation state: in a salt it's usually smaller, and in an alloy it also counts how the atoms share the space.", "Our own script averages the atoms' charges, and gives any maximum of the density on a bond between two like atoms of a non-metal or metalloid to those atoms.", "The values leave out spin–orbit coupling.", "The remaining notes are on the crystal's structure and ground state.", "The gap in r²SCAN is typically 20 to 30% too narrow, by our tests.", "With spin–orbit coupling a gap in r²SCAN is usually too narrow, so it needn't be nearer the real one than the gap without."], "values": {"mean_charges_e": {"Pb": 1.45, "B": 2.42, "O": -1.57}, "charges_of_unlike_sites_e": {"O1": -1.66, "O2": -1.43, "O3": -1.63, "O4": -1.5, "O5": -1.62, "O6": -1.64, "O7": -1.6, "O8": -1.59, "O9": -1.5, "O10": -1.53, "O11": -1.59}, "mean_basin_volumes_Å3": {"Pb": 23.2, "B": 1.4, "O": 14.6}}, "structure": {"cell": {"a": 6.848, "b": 7.007, "c": 11.185, "alpha": 82.92, "beta": 78.3, "gamma": 61.16}, "sites": [["Pb", "2i", 0.0344, 0.7608, 0.5898], ["Pb", "2i", 0.241, 0.2638, 0.064], ["Pb", "2i", 0.3438, 0.1433, 0.6986], ["B", "2i", 0.1674, 0.5344, 0.2979], ["B", "2i", 0.2179, 0.869, 0.9451], ["B", "2i", 0.2768, 0.8255, 0.2415], ["B", "2i", 0.4444, 0.5672, 0.796], ["B", "2i", 0.4727, 0.3291, 0.4272], ["O", "1a", 0, 0, 0], ["O", "2i", 0.0312, 0.4816, 0.7112], ["O", "2i", 0.1135, 0.7674, 0.2938], ["O", "2i", 0.2328, 0.0375, 0.2379], ["O", "2i", 0.2455, 0.4286, 0.4179], ["O", "2i", 0.2604, 0.6828, 0.8919], ["O", "2i", 0.3519, 0.4227, 0.2002], ["O", "2i", 0.3717, 0.6641, 0.6739], ["O", "2i", 0.3737, 0.9359, 0.9455], ["O", "2i", 0.4475, 0.7778, 0.471], ["O", "2i", 0.4989, 0.6697, 0.2001]], "relaxed_in": "r²SCAN", "starting_structure": "a measured one from the Crystallography Open Database"}, "ground_state": {"method": "r²SCAN", "program": "our DFT code", "energy_above_hull_meV_per_atom": 1, "magnetic_order": "none"}, "run_times": {"this_property": ["Our DFT code, r²SCAN single point with Bader charges (37 atoms, 108 k-points): 42 s on 16 vCPUs (AMD EPYC)."]}}